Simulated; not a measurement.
{"formula": "BaSn2F6", "space_group": "C2/c", "property": "electric field gradients and quadrupole couplings", "method": {"name": "r²SCAN", "program": "dft", "known_error": "In our tests on 74 crystals, 83 quadrupole couplings of various elements lay typically 10% from the measured ones, and within 25% four times in five, though small ones can be far off."}, "notes": ["The gradients are for atoms at rest. Vzz is the tensor's principal value of largest size. A coupling is the size of eQVzz/h, for the isotope's tabulated quadrupole moment Q (Stone, IAEA, INDC(NDS)-0833, 2021). A site's number counts its element's sites in the structure's order.", "Spin–orbit coupling is left out, which can move the gradients at and beside Sn. In our tests it moved some heavy elements' by next to nothing, and Bi's in Bi₂Se₃ by over half.", "The remaining notes are on the crystal's structure and ground state.", "The gap of a halide in r²SCAN is typically 25 to 35% too narrow, by our tests."], "structure": {"cell": {"a": 11.524, "b": 9.323, "c": 7.519, "beta": 129.46}, "sites": [["Ba", "4e", 0, 0.1535, 0.25], ["Sn", "8f", 0.1652, 0.4007, 0.0291], ["F", "8f", 0.112, 0.0768, 0.6885], ["F", "8f", 0.1938, 0.3906, 0.4365], ["F", "8f", 0.2481, 0.1611, 0.1347]], "relaxed_in": "r²SCAN", "starting_structure": "a calculated one from the Alexandria database"}, "values": {"sites": {"Ba": {"Vzz_1e21_V_per_m2": 7.99, "asymmetry": 0.76, "Vzz_axis": "at 57° to its shortest bond (to F)", "isotope": "137Ba", "quadrupole_coupling_size_MHz": 45.6, "highest_NQR_line_MHz": 24.9}, "Sn": {"Vzz_1e21_V_per_m2": -25.4, "asymmetry": 0.08}, "F1": {"Vzz_1e21_V_per_m2": 7.8, "asymmetry": 0.42}, "F2": {"Vzz_1e21_V_per_m2": 5.54, "asymmetry": 0.32}, "F3": {"Vzz_1e21_V_per_m2": 7.11, "asymmetry": 0.63}}}, "ground_state": {"method": "r²SCAN", "program": "dft", "energy_above_hull_meV_per_atom": 30, "magnetic_order": "none"}, "notes_on_the_results": {"notes": ["The remaining notes are on the crystal's structure and ground state.", "Another structure of this formula, one built by analogy in space group P-1, lies 24 meV per atom below the crystal."]}, "run_times": {"this_property": ["r²SCAN single point with electric field gradients (18 atoms, 5×5×5 k-mesh): 10 s on 16 vCPUs (Intel Xeon)."]}}